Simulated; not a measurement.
{"film": "amorphous In–Ga–Zn oxide (In:Ga:Zn = 2:1:3)", "defect": "one added H", "method": "Plane-wave PAW DFT in VASP 6.6.1, with the potentials In_d, Ga_d_GW, Zn, O and H, at 450 eV, in a periodic amorphous cell of about 72 metal atoms, made self-consistent at the one k-point (¼, ¼, ¼). Each run begins with a rough one in PBEsol, which in a charged cell gives a BRMIX warning, as it starts from neutral atoms. Every run is a single point at a structure that r²SCAN relaxed in our DFT code, in a cell that a learned potential had quenched. A defect's structure is a minimum from a search about one site. It needn't be the lowest there, nor its charge the stable one. The cell has one defect for about 100 O, and a uniform background cancels any charge. Its O are matched to the perfect film's by the least movement, which also names any vacant site, and a distance from the defect is from the nearest of that site and its H. r²SCAN and LAK are meta-GGAs, and HSE06 is a screened hybrid. A quadrupole coupling, as NMR sees it, is C_Q = eQV_zz/h, where V_zz is the largest principal value in size of the electric field gradient at the nucleus, with the atoms at rest and no spin. η is that tensor's asymmetry, from 0 to 1, and near 1 the sign of C_Q means little. Q is 2.85783 for ²H, −25.58 for ¹⁷O, 772 for ¹¹⁵In, 107 for ⁷¹Ga and 122 for ⁶⁷Zn, in mb (Pyykkö, Mol. Phys. 116, 1328, 2018), the last good to 8%. The cores are frozen, so their polarisation is left out. The atoms described are any H, any hydroxyl's O, the nearest metal to any H on metal and, where electrons are trapped, the nearby metal or pair of metals whose spheres gain most s electrons in r²SCAN. Beside an H, those must also match the metals that hold the electrons in our DFT code. If that leaves no O or no metal, the most changed one is added, which is that within 4 Å whose 1s level the defect moves most, up or down. In, Ga and Zn count as bonded to O within 2.65, 2.35 and 2.5 Å, and to H within 2.45, 2.2 and 2.25, and H to O within 1.3.", "film's_making": "The film is modelled by 7 cubic, periodic and stoichiometric cells of 162 atoms, with no surface and no hydrogen of their own. A learned potential cooled each from a melt, at 10 K/ps from 1,900 to 700 K, at no pressure. 3 more of this film's cells were dropped for beginning to crystallise. r²SCAN relaxed the cells to zero pressure, though a cube keeps a shear stress of about 1 GPa, and aged them: it put a vacancy (neutral, and +2) or a proton at each O, or a hydride beside each metal atom, relaxed, undid that and relaxed again, and kept any form that was over 0.04 eV lower with no O–O or metal–metal bond. A wider search can still find lower ones. A sputtered or ALD film isn't made so, and its structure may differ.", "known_errors": "Against PySCF's r²SCAN with all electrons in 11 small molecules, the gradients at In, Ga and Zn were on average 10 to 12% too small with the usual potentials, and 2 to 4% with semicore ones, which free the next s and p shells. With either they were about 4% too small at O, and 3% too large at H. In four cells of amorphous InGaZnO₄, semicore potentials raised In's by 10%, Ga's by 9% and Zn's by 4%. No value here is corrected for that. In five defects' cells with the usual potentials, a cutoff of 600 eV or four k-points moved an element's in r²SCAN by under 1% on average. No larger cell was tried, and no second code has repeated a film.", "lab_check": "Against seven measured couplings of Zn, Ga and O in crystalline oxides and hydroxides, r²SCAN's median miss was 20%, which misses our bar of 15%, LAK's 20% and HSE06's 18%. r²SCAN's were 20 to 26% too small at three Ga, 43% at the one Zn, and up to 17% too large at three O. With semicore potentials, which we tried afterwards, its median miss was 18%. We found none at In or H, or in a film.", "series": "Quadrupole couplings: added H atoms in amorphous In–Ga–Zn oxide (In:Ga:Zn = 2:1:3)", "cell": {"name": "cell 1, site 143", "atoms_with_no_defect": "In24 Ga12 Zn36 O90", "side_Å": 12.56, "film's_density_g/cm³": 6.06}, "charge": "−1", "hydrogen_is": "a hydroxyl", "atoms_within_4_Å_of_the_defect_or_described_below,_by_their_numbers_in_this_cell,_xyz_in_Å": "H 162: 0.00 0.00 0.00; O 83: 0.49 0.27 -0.80; Zn 59: -0.35 -1.32 -2.11; Zn 37: -1.72 1.86 0.77; In 15: 1.97 1.84 0.35; In 8: -0.71 1.76 -2.17; Zn 66: 2.29 -0.91 -1.55; O 85: -0.61 -1.87 2.17; O 89: 2.99 -0.09 0.18; Zn 43: -0.16 -2.94 0.61; O 79: -1.81 -0.16 -2.40; O 81: 0.09 -2.94 -1.29; O 102: 0.86 2.96 -1.39; Zn 50: -2.70 -0.82 1.88; O 99: -2.61 -2.13 0.47; Ga 33: -0.03 -0.59 3.40; Zn 46: -2.84 -1.55 -1.31; O 161: -2.49 2.52 -1.07; O 98: 1.91 -0.57 3.13; O 136: 1.08 3.11 1.76; O 96: 1.22 -1.47 -3.24; In 10: 3.04 -1.62 1.62; O 143: -3.39 1.16 1.48; O 103: 0.09 1.24 3.76; O 73: 1.80 -3.32 1.21", "about_this_form": ["A wider search in r²SCAN has since found a lower form at this site and charge.", "In r²SCAN this form's highest filled level lies over the conduction edge or within 0.3 eV of it, so in a larger cell the band may take its electrons.", "Its H is bonded as at charge +1, and metals nearby trap the two further electrons. Except in Ga-rich films with no In, such forms nearly always lie over their site's form at +1 in HSE06, even with the Fermi level at the conduction edge."], "nuclei": [{"nucleus": "²H of atom 162", "is": "a hydroxyl's H", "neighbours_(and_how_many_O_each_metal_has)": "nearest O at 0.974 and 2.93 Å; its O has Zn at 2.23 Å (4 O), Zn at 2.28 Å (5 O), In at 2.35 Å (6 O), In at 2.44 Å (6 O)", "C_Q_MHz": {"r²SCAN": 0.283, "LAK": 0.282, "HSE06": 0.284}, "η": {"r²SCAN": 0.02, "LAK": 0.02, "HSE06": 0.02}}, {"nucleus": "¹⁷O of atom 83", "is": "a hydroxyl's O", "neighbours_(and_how_many_O_each_metal_has)": "Zn at 2.23 Å (4 O), Zn at 2.28 Å (5 O), In at 2.35 Å (6 O), In at 2.44 Å (6 O); H at 0.974 Å", "from_the_defect_Å": 0.97, "in_the_perfect_film": "Zn at 1.88 Å (3 O), Zn at 2.07 Å (4 O), In at 2.24 Å (6 O), In at 2.39 Å (6 O)", "moved_from_there_Å": 0.65, "in_the_perfect_film_in_r²SCAN": {"C_Q_MHz": 3.44, "η": 0.28}, "C_Q_MHz": {"r²SCAN": -6.73, "LAK": -7.03, "HSE06": -6.64}, "η": {"r²SCAN": 0.21, "LAK": 0.19, "HSE06": 0.22}}, {"nucleus": "⁶⁷Zn of atom 37", "is": "a metal with a share of the trapped electrons", "neighbours": "O at 1.94 and 2.10 Å; nearest metal Zn at 2.59 Å", "from_the_defect_Å": 2.65, "in_the_perfect_film": "O at 1.85, 1.88 and 2.09 Å; nearest metal In at 2.94 Å", "moved_from_there_Å": 0.83, "s_electrons_gained_in_r²SCAN": 0.11, "in_the_perfect_film_in_r²SCAN": {"C_Q_MHz": 45.3, "η": 0.96}, "C_Q_MHz": {"r²SCAN": 32.0, "LAK": 32.7, "HSE06": 32.7}, "η": {"r²SCAN": 0.68, "LAK": 0.71, "HSE06": 0.73}}], "other_atoms_within_4_Å": {"columns": "the atom (and its neighbours), its distance from the defect in Å, C_Q in MHz in the perfect film in r²SCAN, the same here in r²SCAN, LAK and HSE06, and η here in r²SCAN", "rows": ["Zn 59 (4 O) 2.51 -23.5 38.2 38.7 39.2 0.69", "In 15 (6 O) 2.72 -184 -221 -221 -234 0.41", "In 8 (6 O) 2.88 111 118 119 124 0.49", "Zn 66 (5 O, was 4 O) 2.91 33.2 21.0 21.5 21.0 0.17", "O 85 (GaZn3) 2.93 -4.49 4.63 4.52 4.72 0.96", "O 89 (In3Zn) 2.99 -2.02 -2.45 -2.28 -2.64 0.77", "Zn 43 (4 O, was 5 O) 3.01 -22.0 -24.7 -25.1 -25.8 0.53", "O 79 (InZn3) 3.01 5.04 3.84 3.65 3.99 0.73", "O 81 (InZn3) 3.21 -3.31 2.71 2.62 2.74 0.43", "O 102 (In4) 3.38 1.69 1.00 1.01 1.08 0.91", "Zn 50 (5 O) 3.39 -27.5 -27.5 -28.1 -28.4 0.53", "O 99 (InZn2, was InZn3) 3.40 3.00 3.24 3.13 3.35 0.58", "Ga 33 (5 O, was 4 O) 3.45 -19.6 -18.7 -19.0 -19.6 0.33", "Zn 46 (4 O) 3.49 21.3 22.6 22.9 23.0 0.51", "O 161 (In3Zn2) 3.70 0.80 1.21 1.09 1.22 0.53", "O 98 (In2Ga) 3.71 4.20 4.22 4.03 4.40 0.32", "O 136 (In2GaZn) 3.73 -2.70 -2.99 -2.85 -3.16 0.49", "O 96 (InZn3) 3.77 3.79 2.35 2.29 2.38 0.25", "In 10 (5 O) 3.81 176 183 180 190 0.62", "O 143 (In2Zn2, was InZn2) 3.88 -3.14 -2.31 -2.17 -2.34 0.37", "O 103 (InGaZn) 3.96 4.73 4.63 4.34 4.96 0.84", "O 73 (InZn3) 3.96 -2.01 -2.22 -2.16 -2.35 0.59"]}, "run_times": ["r²SCAN ground state, with core levels and field gradients, in VASP, 2 runs (162 to 163 atoms): 709 to 945 s each on 16 vCPUs (AMD EPYC).", "LAK ground state, with core levels and field gradients, in VASP (163 atoms): 1,145 s on 16 vCPUs (Intel Xeon).", "HSE06 ground state, with core levels and field gradients, in VASP (163 atoms): 2,566 s on 16 vCPUs (AMD EPYC)."]}